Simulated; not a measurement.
{"formula": "La5Pt2O12", "space_group": "C2/m", "property": "plasma frequency and Fermi velocity", "method": {"name": "r²SCAN", "program": "The DFT code and BoltzTraP2 26.3.1", "known_error": "In our tests on 28 metals, its plasma frequencies missed the measured ones by 13% in the median and were mostly too high, most of all in the magnets Fe and FeSn, at 1.7 and 2.6 times the measured."}, "notes": ["BoltzTraP2 interpolated the bands from 516 irreducible k-points. The sums over the Fermi surface are at 300 K, without spin–orbit coupling. The plasma frequency is Drude's, unscreened. All electrons are taken to have one mean free path λ, which isn't calculated. Correlations that make electrons heavier are left out.", "These are the figures of the magnetic order that is given, and can change much with that order.", "The remaining notes are on the crystal's structure and ground state.", "Without a U, r²SCAN can turn an insulating oxide or halide with moments into a metal.", "r²SCAN can give a metal moments that are too large, or that the real one lacks, and can choose the wrong order."], "caution": "The crystal's structure or ground state is in some doubt; see the notes after the results.", "structure": {"cell": {"a": 13.006, "b": 6.159, "c": 7.675, "beta": 107.09}, "sites": [["La", "2a", 0, 0, 0], ["La", "4i", 0.3049, 0, 0.1425], ["La", "4i", 0.3043, 0, 0.6627], ["Pt", "4h", 0, 0.2467, 0.5], ["O", "4i", 0.0001, 0, 0.3329], ["O", "4i", 0.4992, 0, 0.6687], ["O", "8j", 0.153, 0.2472, 0.0763], ["O", "8j", 0.1606, 0.2602, 0.5805]], "relaxed_in": "r²SCAN", "starting_structure": "a calculated one from the Alexandria database"}, "values": {"plasma_frequency_eV": 0.72, "rms_fermi_velocity_1e5_m_per_s": 0.97, "resistivity_times_mean_free_path_1e-16_ohm_m2": 97.9, "lowest_plasma_frequency_eV": 0.24, "highest_plasma_frequency_eV": 1.1, "resistivity_times_mean_free_path_along_best_axis_1e-16_ohm_m2": 43.4, "resistivity_times_mean_free_path_along_worst_axis_1e-16_ohm_m2": 653, "spin_polarisation_of_current_percent": -99}, "ground_state": {"method": "r²SCAN", "program": "dft", "energy_above_hull_meV_per_atom": 0, "magnetic_order": "ferromagnetic", "kind_of_order_is_decided_in_this_method": false}, "notes_on_the_results": {"notes": ["The plasma frequency is 1.10 eV along b, 0.53 at 5° from a and 0.24 at 5° from the normal to the ab plane, with a root mean square of 0.72.", "The resistivity times λ is 43.4 × 10⁻¹⁶ Ω m² along b, 164 at 5° from a and 653 at 5° from the normal to the ab plane, with a harmonic mean of 97.9.", "The mean plasma frequency is 0.04 eV for the majority spin and 0.72 eV for the minority spin, which add in squares. In these sums the two spins have 0.00 and 0.32 states per eV and atom. With one relaxation time, the current's spin polarisation is 99%, in favour of the minority spin.", "The remaining notes are on the crystal's structure and ground state.", "The magnetic order is undecided, since the lowest states are too close to rank with confidence.", "Spin–orbit coupling takes the ground state's density of states at the Fermi level from 0.30 to 0.42 per eV per atom."]}, "run_times": {"this_property": ["r²SCAN single point with band energies, 5 runs (19 atoms, 324 k-points, spin-polarised): from 44 s (bands at 72 k-points) to 89 s (bands at 320 k-points) on 16 vCPUs (AMD EPYC), summing to 6.0 min.", "BoltzTraP2, band interpolation and Boltzmann transport, 3 runs (19 atoms, 7 bands): from 3 s (224 irreducible k-points) to 4 s (72 irreducible k-points) on 4 vCPUs, summing to 10 s.", "Together these used 97 vCPU-minutes."]}}